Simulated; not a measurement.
{"title": "The residual resistivity of NiSi (MnP type) with Ni on sites of Si, 12.0 for each 100 of all its sites, which is 24% of its Si sites", "composition, at.%": {"Ni": 62.0, "Si": 38.0}, "the perfect crystal": "NiSi (MnP type), Pnma (62)", "series": ["The residual resistivity of NiSi (MnP type) with Ni on sites of Si", "The residual resistivity of NiSi (MnP type) with defects, about 12 for each 100 of all the crystal's sites", "The residual resistivity of silicides with the other element on sites of Si, about 12 for each 100 of all the crystal's sites"], "method": "The Kubo–Greenwood formula, summed by our own script on the levels and velocities of plane-wave PAW DFT in VASP 6.6.1, in r²SCAN, PBEsol and LDA, all on structures that PBEsol relaxed at 400 eV on 2×2×2 k-points. Each method has one self-consistent run on each cell, on 8 other inequivalent k-points, at 400 eV, with a Gaussian smearing of 0.1 eV and the PBE PAW datasets Si and Ni. These cells have no spin, since PBEsol, begun with parallel moments, had kept none over 0.15 μB by the end of its relaxation, though its iterations can lose weak ones. A periodic cell conducts perfectly by itself, so each one's conductivity, as a mean over directions, was summed with an added scattering rate η of 0.1 to 0.5 eV (a Lorentzian's half width), and fitted to 1/(ρ + aη) + cη. The result is the cells' mean ρ, and the extrapolation is our own. The atoms are at rest, so it leaves out phonons, as well as grain boundaries, surfaces, spin–orbit coupling and localisation beyond the cell.", "structures found by": "Three supercells of different shapes each had 96 Ni and 96 Si sites. In each, 23 random Si atoms were replaced by Ni. Each cell was shaken and relaxed on the learned potential PET-MAD, and PBEsol then relaxed its atoms and its cell. The disorder is frozen in, and wasn't annealed. We didn't calculate whether the crystal would hold so much, or would hold it in this form, so a real film may instead have other defects, clusters or a second phase.", "our tests": "We compared about 680 of our results with about 3 defects for each 100 sites, in PBEsol, with the dilute limit by another method and program, which they needn't match exactly. In hosts with ample carriers, about 530 defects with no spin gave a median of 0.99 times that limit, with four fifths between 0.78 and 1.22 times, and all between 0.3 and 2.5. Another 70 weak scatterers, whose limit is under 5 µΩ·cm, gave 0.8 to 2.3 times, and 34 that were run with spin 0.2 to 1.9. In semimetals and other hosts with few carriers, 46 gave 0.1 to 3.3 times. That leaves out the cases that we call unresolved and ten whose guests lay in another place, and no larger amount was compared. The functionals share these errors, so their spread is no bound on them.", "lab check": "This method narrowly passed its lab check on crystals. r²SCAN (or PBEsol, for three with moments) was off by a factor of 1.32 on average, where our limit for passing is 1.35, against the measured residual resistivities of 21 crystals with 2 to 26% of vacancies or solutes. It gave 0.6 to 1.3 times the measured value, but 3.5 times for one nitride whose perfect crystal is unstable. It put in the right order all ten pairs that differ only in amount, and whose measured values differ by over 20%. None had interstitials or exchanged atoms, and none was of NiAl, TiN, Ru, Mo, Rh or Ir.", "doubts": ["Some of these results are doubtful; see the notes after them."], "results": {"r²SCAN": {"the residual resistivity, in µΩ·cm": 84.5, "the same from each cell alone, µΩ·cm": [76.2, 101, 76.3], "the same from η of 0.2 to 0.6 eV, µΩ·cm": 86.8, "states at the Fermi level, per eV and atom": 0.43, "the perfect crystal's states there": 0.26}, "PBEsol": {"the residual resistivity, in µΩ·cm": 83.9, "the same from each cell alone, µΩ·cm": [75.2, 100, 76.1], "the same from η of 0.2 to 0.6 eV, µΩ·cm": 86.3, "states at the Fermi level, per eV and atom": 0.46, "the perfect crystal's states there": 0.27}, "LDA": {"the residual resistivity, in µΩ·cm": 82.4, "the same from each cell alone, µΩ·cm": [73.9, 98.4, 74.8], "the same from η of 0.2 to 0.6 eV, µΩ·cm": 84.8, "states at the Fermi level, per eV and atom": 0.45, "the perfect crystal's states there": 0.27}}, "the methods' range, as % of their mean": 3, "the resistivity over the number of defects for each 100 of all the sites, µΩ·cm": {"r²SCAN": 7.1, "PBEsol": 7.0, "LDA": 6.9}, "each element's rough share of the states at the Fermi level within the atoms' spheres, in r²SCAN, %": {"Ni": 91, "Si": 9}, "the relaxed cells, in PBEsol": {"density, g/cm³": 7.21, "the perfect crystal's density, g/cm³": 6.09, "swelling over the perfect crystal with as many sites, % by volume (unsure by 0.5 points or more)": -8.4, "the largest principal strain of any cell against the perfect crystal, at equal volumes, % (unsure by up to 2 points)": 25.8, "rms move of the atoms from their sites, Å": 0.61, "shortest and typical distance from an atom of the first element to the nearest of the second, Å": {"Si–Si": [2.45, 2.57], "Si–Ni": [2.2, 2.28], "Ni–Ni": [2.33, 2.46]}}, "the first cell": {"vectors, Å": [[0.072, 7.976, -9.684], [-8.926, -8.013, -4.801], [-8.936, 7.953, 4.895]], "atoms, Å": [["Si", -12.78, 1.03, -4.27], ["Si", -11.62, 2.71, -1.82], ["Si", -9.19, 2.89, -0.67], ["Si", -9.4, 11.07, -5.62], ["Si", -11.07, 9.14, -7.88], ["Si", -12.69, 4.9, -9.02], ["Si", -11.76, 6.82, -6.64], ["Si", -9.38, 6.85, -5.33], ["Si", -13.21, 4.84, -4.17], ["Si", -11.72, 6.78, -1.84], ["Si", -9.51, 7.06, -0.57], ["Si", -10.53, 4.86, -3.0], ["Si", -12.6, 5.05, 0.83], ["Si", -2.57, -1.07, -1.97], ["Si", -8.99, 7.04, 4.0], ["Si", -12.97, 8.82, -4.21], ["Si", -2.78, 3.05, -6.66], ["Si", -9.0, 11.09, -0.78], ["Si", -10.58, 8.94, -2.97], ["Si", -8.53, -3.06, -4.24], ["Si", -7.18, -1.11, -1.61], ["Si", -4.77, -1.01, -0.63], ["Si", -6.16, -3.02, -2.88], ["Si", -7.07, 3.0, -6.53], ["Si", -6.44, 0.98, -7.93], ["Si", -8.8, 0.78, -4.04], ["Si", -6.21, 1.01, -2.85], ["Si", -8.3, 8.91, -8.92], ["Si", -4.75, 11.05, -5.66], ["Si", -6.15, 9.23, -7.66], ["Si", -8.89, 4.76, -8.96], ["Si", -6.94, 7.0, -6.49], ["Si", -6.12, 4.94, -7.77], ["Si", -7.25, 6.87, -1.83], ["Si", -4.73, 6.9, -0.78], ["Si", -6.61, 4.62, -3.09], ["Si", -8.75, 4.9, 0.79], ["Si", -13.97, -0.88, -0.45], ["Si", -6.32, 4.99, 1.92], ["Si", -8.4, 9.15, -4.24], ["Si", -6.16, 8.97, -2.86], ["Si", -8.35, 8.92, 0.53], ["Si", -16.14, 3.08, -1.79], ["Si", -13.87, 2.92, -0.48], ["Si", -15.14, 0.85, -2.93], ["Si", -8.32, 13.06, -4.21], ["Si", -15.67, 6.96, -6.43], ["Si", -15.08, 4.74, -7.63], ["Si", -4.05, 1.21, -4.32], ["Si", -1.77, 1.18, -2.96], ["Si", -4.03, 1.14, 0.52], ["Si", -10.63, 1.05, -12.51], ["Si", -3.81, 4.92, -9.07], ["Si", -2.81, 6.98, -6.26], ["Si", -9.16, -0.9, -10.2], ["Si", -1.65, 5.14, -7.69], ["Si", -4.26, 4.96, -4.32], ["Si", -11.18, -1.07, -6.4], ["Si", -10.65, -3.15, -7.72], ["Si", -3.99, 4.78, 0.41], ["Si", -11.64, -0.96, -1.81], ["Si", -9.44, 6.95, -10.11], ["Si", -10.8, -3.23, -2.94], ["Si", -3.92, 8.88, -4.35], ["Si", -9.55, 3.11, -5.37], ["Si", -10.48, 1.07, -7.77], ["Si", -8.47, -6.84, -4.32], ["Si", -7.39, 2.8, -11.23], ["Si", -4.62, 2.98, -10.43], ["Si", -14.9, 9.02, -7.79], ["Si", -8.19, -3.02, -8.98], ["Si", -7.27, -1.13, -6.6], ["Si", -4.96, -1.2, -5.39], ["Ni", -13.08, 0.79, -1.82], ["Ni", -11.61, 3.08, -4.07], ["Ni", -9.35, 2.85, -2.97], ["Ni", -10.58, 1.01, -0.44], ["Ni", -10.84, 0.86, -2.92], ["Ni", -12.91, 8.91, -6.54], ["Ni", -11.57, 3.07, 0.44], ["Ni", -9.35, 2.79, 1.72], ["Ni", -10.51, 8.86, -5.53], ["Ni", -13.1, 1.02, 0.6], ["Ni", -11.44, 10.98, -6.64], ["Ni", -13.01, 4.78, -6.63], ["Ni", -11.64, 6.99, -9.13], ["Ni", -9.62, 7.32, -7.69], ["Ni", -10.89, 5.03, -5.33], ["Ni", -10.79, 5.0, -7.76], ["Ni", -12.93, 4.76, -1.56], ["Ni", -11.5, 7.06, -4.08], ["Ni", -9.4, 6.87, -2.85], ["Ni", -10.69, 5.09, -0.64], ["Ni", -3.92, 5.07, -11.39], ["Ni", -11.63, 7.28, 0.49], ["Ni", -9.45, 7.12, 1.75], ["Ni", -10.57, 13.19, -5.13], ["Ni", -10.68, 4.98, 1.98], ["Ni", -3.7, 0.95, -6.66], ["Ni", -11.54, 10.79, -4.18], ["Ni", -9.42, 11.08, -3.03], ["Ni", -10.49, 9.32, -0.49], ["Ni", -8.24, 4.91, -11.24], ["Ni", -7.11, -0.95, -3.94], ["Ni", -4.82, -1.01, -3.12], ["Ni", -5.99, 4.98, -10.15], ["Ni", -8.37, 1.03, -6.39], ["Ni", -7.14, 3.14, -8.92], ["Ni", -4.85, 2.87, -8.05], ["Ni", -6.04, 0.76, -5.64], ["Ni", -8.48, 1.01, -9.04], ["Ni", -4.88, 2.99, -5.56], ["Ni", -8.43, 0.79, -1.69], ["Ni", -7.27, 2.6, -4.31], ["Ni", -4.9, 2.99, -3.09], ["Ni", -6.29, 0.71, -0.32], ["Ni", -7.05, 2.81, -1.78], ["Ni", -4.81, 2.91, -0.7], ["Ni", -8.22, 8.92, -6.52], ["Ni", -7.13, 3.14, 0.6], ["Ni", -4.85, 3.11, 1.74], ["Ni", -6.07, 9.13, -5.22], ["Ni", -6.91, 11.08, -6.61], ["Ni", -8.4, 5.2, -6.75], ["Ni", -7.46, 6.59, -8.88], ["Ni", -5.19, 7.11, -8.0], ["Ni", -6.32, 4.96, -5.42], ["Ni", -4.88, 6.98, -5.38], ["Ni", -8.46, 4.89, -1.58], ["Ni", -7.31, 7.15, -4.21], ["Ni", -5.26, 6.69, -2.97], ["Ni", -6.06, 5.03, -0.82], ["Ni", -8.57, 4.91, -4.25], ["Ni", -8.39, 12.97, -6.55], ["Ni", -7.35, 6.7, 0.49], ["Ni", -13.95, -1.08, -3.37], ["Ni", -14.95, 5.05, -9.94], ["Ni", -15.85, -1.03, -1.78], ["Ni", -8.46, 8.92, -1.88], ["Ni", -7.26, 11.1, -4.25], ["Ni", -13.8, 2.81, -8.11], ["Ni", -6.17, 8.69, -0.52], ["Ni", -6.98, 10.87, -1.83], ["Ni", -13.73, 2.78, -5.43], ["Ni", -17.35, 1.05, -1.94], ["Ni", -15.96, 2.78, -4.12], ["Ni", -13.84, 2.85, -2.87], ["Ni", -15.31, 1.16, -0.59], ["Ni", -17.35, 5.2, -6.64], ["Ni", -16.02, 7.16, -8.82], ["Ni", -13.8, 6.79, -7.85], ["Ni", -15.21, 4.89, -5.36], ["Ni", -13.66, 6.87, -5.28], ["Ni", -3.96, 0.88, -1.85], ["Ni", -2.74, 3.23, -4.3], ["Ni", -0.43, 3.02, -3.39], ["Ni", -1.72, 0.71, -0.56], ["Ni", -2.52, 2.92, -1.8], ["Ni", -9.21, -5.06, -5.45], ["Ni", -3.96, 8.92, -6.78], ["Ni", -2.58, 2.86, 0.6], ["Ni", -9.26, 2.95, -12.65], ["Ni", -10.73, 0.79, -10.17], ["Ni", -11.53, 2.95, -11.43], ["Ni", -9.4, 2.92, -10.18], ["Ni", -3.94, 5.05, -6.76], ["Ni", -2.88, 7.07, -8.63], ["Ni", -0.52, 7.07, -8.36], ["Ni", -1.55, 5.19, -5.33], ["Ni", -3.8, 5.04, -1.96], ["Ni", -2.85, 6.86, -3.82], ["Ni", -9.35, -1.06, -7.88], ["Ni", -10.67, -3.1, -5.3], ["Ni", -9.19, -1.08, -5.29], ["Ni", -13.03, -2.83, -1.83], ["Ni", -11.68, -1.19, -4.14], ["Ni", -9.44, -1.29, -2.8], ["Ni", -10.71, 5.07, -10.37], ["Ni", -12.83, 0.69, -6.79], ["Ni", -11.54, 2.86, -9.02], ["Ni", -9.24, 2.97, -7.62], ["Ni", -10.71, 0.97, -5.4], ["Ni", -11.54, 2.88, -6.6], ["Ni", -8.34, 0.71, -11.65], ["Ni", -7.06, -4.95, -3.89], ["Ni", -13.69, 3.13, 1.81], ["Ni", -6.16, 1.14, -10.27], ["Ni", -8.57, -3.06, -6.68], ["Ni", -7.06, -1.0, -9.01], ["Ni", -13.84, 7.01, -2.78], ["Ni", -6.35, -3.05, -5.28], ["Ni", -15.18, 4.94, -2.84]]}, "notes_on_the_results": {"doubts": ["In the relaxation up to 48% of a cell's atoms on sites moved by over 0.6 Å, so the lattice has partly rebuilt itself, and the name says only how it began.", "A cell changed its shape by 26%, which a film's surroundings might not allow."]}, "run_times": ["relaxations with the learned potential PET-MAD, and not DFT, 4 runs (192 atoms): 35 to 284 s each on 4 vCPUs (AMD EPYC).", "PBEsol test for moments, in VASP, 4 runs (192 atoms): 892 to 2,502 s each on 32 vCPUs (AMD EPYC, Intel Xeon).", "PBEsol relaxation, in VASP, 5 runs (192 atoms): 542 to 6,022 s each on 32 vCPUs (AMD EPYC).", "r²SCAN single point with optical matrix elements, in VASP, 6 runs (192 atoms): 1,381 to 3,783 s each on 32 vCPUs (AMD EPYC, Intel Xeon).", "PBEsol single point with optical matrix elements, in VASP, 6 runs (192 atoms): 1,241 to 4,233 s each on 32 vCPUs (AMD EPYC, Intel Xeon).", "LDA single point with optical matrix elements, in VASP, 6 runs (192 atoms): 884 to 2,894 s each on 32 vCPUs (AMD EPYC, Intel Xeon)."]}